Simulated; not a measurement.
{"material": "amorphous SiO₂/largely crystalline HfO₂ with an oxide layer of 50% Dy and 50% Mg", "family": "dipole layers between amorphous silica and largely crystalline hafnia", "design": {"dopant": "Mg", "codopant": "Dy", "share": 50}, "added_cations_1e14_per_cm2": {"Dy": 3.63, "Mg": 3.63}, "method": "Learned potentials made this structure. NEP89 quenched the two films, and PET-MAD relaxed them, and then, with every mass set to 25 u, melted the middle of the stack at 5000 K, held it at 3200 K for 4.5 ps, cooled it to 1400 K in 9 ps and then to 100 K, and relaxed it. r²SCAN in our DFT code at 500 eV (PAW, Γ point, dipole correction) then relaxed it for up to 12 steps, towards 0.12 eV/Å. Atoms tagged 0 stayed where the potentials put them, and those tagged 2 moved as one body. The undoped stacks' and crystalline oxides' values were calculated beforehand in our DFT code, with the same PAW files. A threshold shift is the vacuum step of a blank, which is the same stack with a layer of HfO₂, less this stack's. The learned potential is poor for open 4f shells, so it melted Y in place of Dy, and only the DFT relaxation tells the two apart. There Dy is trivalent, with its 4f electrons held in the core, so their levels are left out of the gap.", "check_against_measurements": "This method missed its check: for six elements, differences between mean shifts were 0.32 V off, where 0.25 was allowed and predicting no change gives 0.44. That supports a large change's direction, and not its size. The other quantities are unchecked. Measured with Dy alone, in other stacks: about −0.25 V from a 1 nm cap, of which an unknown share reached the interface (Van Elshocht et al., Journal of Vacuum Science and Technology B 27, 209, 2009).", "limits": "There is no silicon channel, gate metal or fixed charge, and the layer was put at the interface by hand. The potentials have no explicit long-range electrostatics. PET-MAD's energies favour large dipoles more than r²SCAN's do, so it probably exaggerates differences between layers. The slab's free faces can set its gap. The melt's height is fixed by an assumed volume for each oxide, which the added thickness mostly repeats.", "note": "This is one small glass. Its step scatters from glass to glass by 0.6 to 1.2 V, depending on the layer, so only the mean of many is a prediction. A state's shares are as our DFT code divides it among the atoms, and another division would give other shares.", "caution": "Some of these results are doubtful; see the notes after them.", "zero_of_the_shifts": "The blank only adds HfO₂ to HfO₂, which should shift nothing, yet its vacuum step lies 0.26 ± 0.05 V from that of the stack with no layer, for an unknown cause. So the zero of these shifts is unsure by about that much, and those from the blank were mostly more negative than the measured ones.", "threshold_shift_of_all_cells_V": {"mean": -0.388, "standard_error": 0.078, "cells": 128, "mean_from_the_stack_with_no_layer": -0.124}, "r2SCAN": {"vacuum_step_hafnia_less_silica_eV": -0.9, "slab_gap_eV": 4.248, "highest_filled_state_shares": {"O": 0.95, "Si": 0.0, "Hf": 0.05, "Mg": 0.0, "Dy": 0.0}, "lowest_empty_state_shares": {"O": 0.52, "Si": 0.01, "Hf": 0.35, "Mg": 0.05, "Dy": 0.06}, "threshold_shift_V": -0.116, "largest_force_left_eV_per_angstrom": 0.113, "dopants": {"Dy": {"effective_coordination_number": 5.0, "oxygen_bond_angstrom": 2.239, "share_of_its_oxygens_on_Si": 0.63, "share_of_its_oxygens_on_Hf": 0.53}, "Mg": {"effective_coordination_number": 3.75, "oxygen_bond_angstrom": 1.992, "share_of_its_oxygens_on_Si": 0.6, "share_of_its_oxygens_on_Hf": 0.53}}, "Si_O_Si_bridges": 40, "oxygens_on_one_Si": 16, "O_O_bonds": 0}, "structure_from_the_learned_potentials": {"cell_angstrom": [10.5, 10.5, 29.0], "elements": "O Si O O O Si Si Si Si O O Si O O O O Si O O O O O O Si O Si O O O O O Si O O O O Si O O Si O O Si O Si Si O O O Si Si Si Si O Si Si O Si O O O Si Si O O O O O O O O O O Hf O O O Hf Hf Hf O O O Hf O O O O Hf Hf Hf Hf O Hf Hf O O O O O Hf Hf O O O Hf Hf Hf O O O O O O O Hf O O O O O O O Hf O O Hf Hf Hf O O Hf O O O O Hf O O O O O O Hf O O Mg O Mg O O Mg Dy Dy Dy O O O O O Dy Mg", "tags": "100111011111110000011000110101110111101010111000010100011101000001110001222211122121211111112122112221212221222211121112211212122111221122112212111111111111111111", "positions_angstrom": [[4.232, 1.343, 12.485], [4.524, 10.298, 6.025], [1.972, 4.996, 6.571], [3.591, 0.199, 10.064], [5.796, 7.098, 11.779], [1.556, 4.004, 12.501], [3.104, 3.962, 7.141], [9.978, 5.992, 12.05], [8.486, 7.504, 14.16], [0.835, 8.479, 10.539], [8.801, 8.926, 19.99], [1.668, 8.019, 11.876], [6.119, 0.683, 10.898], [7.647, 2.594, 10.064], [4.598, 0.019, 7.663], [3.506, 0.895, 5.362], [0.924, 6.164, 7.036], [7.426, 4.479, 6.418], [9.435, 8.549, 8.735], [2.252, 4.876, 13.636], [4.598, 9.257, 12.533], [1.912, 10.171, 6.967], [0.801, 6.593, 8.605], [9.848, 1.529, 6.369], [3.129, 7.554, 11.338], [6.935, 2.44, 15.777], [3.828, 8.836, 5.801], [8.109, 1.37, 12.392], [4.62, 3.964, 6.474], [5.929, 8.427, 17.572], [4.334, 2.633, 10.118], [10.41, 7.544, 9.577], [3.237, 8.404, 8.32], [4.544, 5.017, 11.046], [8.774, 6.346, 13.056], [10.285, 2.139, 14.949], [4.534, 1.251, 10.924], [7.57, 10.186, 7.618], [6.687, 1.008, 15.063], [2.565, 8.672, 6.845], [1.713, 9.094, 13.08], [9.697, 3.078, 6.776], [7.686, 1.212, 10.84], [6.018, 5.036, 13.387], [5.866, 5.488, 11.859], [2.15, 1.126, 6.245], [9.974, 0.565, 7.682], [9.91, 5.659, 6.652], [6.497, 2.114, 7.005], [3.588, 4.079, 10.159], [7.138, 0.727, 6.435], [4.649, 8.152, 11.366], [8.919, 4.444, 7.124], [8.658, 4.427, 8.743], [4.135, 9.626, 8.948], [7.36, 4.106, 9.634], [5.123, 8.726, 9.9], [1.394, 2.068, 14.671], [6.092, 4.233, 8.62], [10.375, 4.388, 12.325], [2.488, 2.455, 7.141], [8.942, 10.105, 8.5], [6.124, 3.7, 7.077], [1.508, 7.546, 6.362], [8.492, 1.073, 5.59], [7.15, 4.972, 10.969], [8.616, 0.183, 9.994], [9.608, 6.496, 10.554], [3.309, 4.565, 8.606], [6.03, 0.002, 5.489], [0.724, 1.404, 5.512], [2.179, 4.007, 11.0], [3.57, 2.743, 21.82], [5.32, 3.86, 22.101], [0.073, 5.27, 21.62], [5.313, 5.231, 23.57], [1.932, 9.16, 19.886], [6.825, 8.317, 19.405], [9.117, 7.379, 16.98], [7.072, 1.277, 23.211], [7.07, 0.02, 21.629], [8.121, 6.814, 18.645], [1.818, 10.48, 23.583], [7.015, 5.072, 19.272], [7.067, 7.994, 21.812], [3.638, 7.101, 18.207], [1.598, 3.788, 20.043], [8.291, 9.308, 16.853], [4.265, 8.066, 16.466], [0.59, 2.055, 19.368], [1.734, 7.821, 18.365], [0.173, 5.102, 19.413], [3.558, 5.271, 21.62], [6.425, 10.325, 16.838], [8.823, 3.858, 22.104], [8.816, 5.233, 23.571], [4.897, 0.737, 17.87], [5.161, 9.266, 20.064], [8.825, 10.481, 23.581], [5.32, 10.481, 23.584], [5.317, 9.111, 22.111], [3.802, 5.541, 19.468], [3.567, 0.019, 21.627], [2.2, 3.02, 15.718], [0.072, 2.744, 21.822], [3.563, 6.522, 23.205], [1.82, 3.861, 22.108], [9.243, 10.204, 18.489], [0.071, 0.021, 21.623], [0.066, 7.995, 21.815], [5.324, 2.424, 23.631], [1.812, 7.674, 23.635], [8.801, 4.3, 19.977], [0.21, 6.266, 17.687], [0.085, 8.779, 17.528], [3.571, 1.274, 23.211], [3.359, 4.516, 17.792], [7.741, 6.698, 15.432], [2.94, 9.414, 17.498], [1.822, 2.423, 23.638], [5.318, 7.671, 23.633], [5.677, 6.559, 19.662], [4.644, 6.201, 15.652], [7.065, 6.524, 23.2], [6.911, 4.828, 17.338], [7.062, 5.27, 21.616], [3.553, 10.283, 19.275], [8.818, 9.112, 22.107], [0.072, 1.272, 23.211], [7.737, 8.779, 13.626], [2.061, 0.591, 14.792], [6.33, 5.128, 15.402], [7.074, 2.745, 21.817], [8.813, 7.674, 23.632], [2.545, 1.494, 19.034], [0.039, 3.522, 18.114], [1.816, 9.112, 22.108], [3.565, 7.994, 21.821], [5.478, 3.182, 15.92], [5.341, 3.986, 19.89], [1.816, 5.232, 23.582], [8.821, 2.424, 23.638], [1.816, 6.335, 19.74], [0.066, 6.526, 23.205], [0.16, 0.942, 17.686], [0.828, 6.764, 12.467], [7.322, 1.318, 20.127], [2.231, 7.5, 15.966], [3.1, 10.46, 13.178], [9.206, 1.364, 19.737], [9.869, 7.835, 14.997], [9.635, 2.414, 16.775], [2.593, 5.297, 15.699], [6.324, 10.328, 13.293], [1.058, 9.212, 15.376], [5.127, 9.507, 15.372], [7.839, 3.494, 14.928], [7.177, 10.394, 18.801], [7.718, 1.878, 17.092], [1.462, 2.468, 13.069], [3.69, 2.482, 17.295], [9.066, 2.756, 13.48]]}, "structure_after_r2SCAN": {"cell_angstrom": [10.5, 10.5, 29.0], "elements": "O Si O O O Si Si Si Si O O Si O O O O Si O O O O O O Si O Si O O O O O Si O O O O Si O O Si O O Si O Si Si O O O Si Si Si Si O Si Si O Si O O O Si Si O O O O O O O O O O Hf O O O Hf Hf Hf O O O Hf O O O O Hf Hf Hf Hf O Hf Hf O O O O O Hf Hf O O O Hf Hf Hf O O O O O O O Hf O O O O O O O Hf O O Hf Hf Hf O O Hf O O O O Hf O O O O O O Hf O O Mg O Mg O O Mg Dy Dy Dy O O O O O Dy Mg", "tags": "100111011111110000011000110101110111101010111000010100011101000001110001222211122121211111112122112221212221222211121112211212122111221122112212111111111111111111", "positions_angstrom": [[4.27, 1.31, 12.463], [4.524, 10.298, 6.025], [1.972, 4.996, 6.571], [3.554, 0.171, 10.059], [5.806, 7.056, 11.708], [1.536, 4.014, 12.411], [3.104, 3.962, 7.141], [9.966, 5.984, 11.974], [8.441, 7.52, 13.996], [0.842, 8.495, 10.504], [8.767, 8.941, 19.747], [1.679, 8.011, 11.826], [6.092, 0.668, 10.798], [7.634, 2.546, 9.944], [4.598, 0.019, 7.663], [3.506, 0.895, 5.362], [0.924, 6.164, 7.036], [7.426, 4.479, 6.418], [9.435, 8.549, 8.735], [2.221, 4.899, 13.532], [4.607, 9.221, 12.45], [1.912, 10.171, 6.967], [0.801, 6.593, 8.605], [9.848, 1.529, 6.369], [3.131, 7.518, 11.284], [6.901, 2.491, 15.638], [3.828, 8.836, 5.801], [8.048, 1.394, 12.316], [4.62, 3.964, 6.474], [5.857, 8.47, 17.331], [4.288, 2.603, 10.086], [10.414, 7.555, 9.561], [3.237, 8.404, 8.32], [4.548, 4.986, 10.993], [8.744, 6.31, 12.96], [10.246, 2.105, 14.751], [4.512, 1.23, 10.892], [7.57, 10.186, 7.618], [6.672, 1.064, 14.908], [2.565, 8.672, 6.845], [1.737, 9.092, 13.02], [9.697, 3.078, 6.776], [7.656, 1.2, 10.768], [5.989, 4.957, 13.297], [5.868, 5.451, 11.791], [2.15, 1.126, 6.245], [9.974, 0.565, 7.682], [9.91, 5.659, 6.652], [6.497, 2.114, 7.005], [3.575, 4.06, 10.133], [7.138, 0.727, 6.435], [4.656, 8.108, 11.304], [8.919, 4.444, 7.124], [8.658, 4.427, 8.743], [4.135, 9.626, 8.948], [7.363, 4.078, 9.607], [5.142, 8.712, 9.855], [1.361, 2.083, 14.522], [6.092, 4.233, 8.62], [10.355, 4.38, 12.235], [2.488, 2.455, 7.141], [8.942, 10.105, 8.5], [6.124, 3.7, 7.077], [1.508, 7.546, 6.362], [8.492, 1.073, 5.59], [7.174, 4.91, 10.958], [8.618, 0.156, 9.994], [9.581, 6.504, 10.495], [3.309, 4.565, 8.606], [6.03, 0.002, 5.489], [0.724, 1.404, 5.512], [2.145, 4.033, 10.913], [3.537, 2.776, 21.57], [5.287, 3.893, 21.851], [0.04, 5.303, 21.369], [5.28, 5.264, 23.32], [1.904, 9.195, 19.657], [6.778, 8.341, 19.163], [9.078, 7.398, 16.783], [7.04, 1.31, 22.96], [7.037, 0.054, 21.378], [8.084, 6.828, 18.433], [1.786, 10.514, 23.332], [6.984, 5.098, 19.075], [7.034, 8.027, 21.561], [3.58, 7.116, 17.942], [1.549, 3.817, 19.794], [8.232, 9.323, 16.656], [4.206, 8.126, 16.223], [0.547, 2.085, 19.128], [1.7, 7.859, 18.153], [0.134, 5.13, 19.165], [3.525, 5.304, 21.369], [6.372, 10.374, 16.65], [8.79, 3.892, 21.854], [8.783, 5.267, 23.321], [4.863, 0.78, 17.686], [5.121, 9.293, 19.82], [8.792, 10.514, 23.33], [5.287, 10.515, 23.334], [5.284, 9.145, 21.861], [3.768, 5.581, 19.231], [3.534, 0.052, 21.377], [2.098, 3.08, 15.569], [0.039, 2.777, 21.572], [3.53, 6.555, 22.954], [1.787, 3.894, 21.857], [9.198, 10.238, 18.272], [0.038, 0.055, 21.373], [0.033, 8.029, 21.564], [5.291, 2.457, 23.38], [1.779, 7.707, 23.384], [8.776, 4.317, 19.74], [0.194, 6.278, 17.422], [0.027, 8.801, 17.344], [3.538, 1.308, 22.96], [3.337, 4.527, 17.584], [7.67, 6.744, 15.264], [2.892, 9.456, 17.278], [1.79, 2.457, 23.388], [5.285, 7.705, 23.382], [5.629, 6.59, 19.413], [4.575, 6.244, 15.458], [7.032, 6.558, 22.95], [6.9, 4.826, 17.153], [7.03, 5.303, 21.365], [3.518, 10.329, 19.052], [8.785, 9.145, 21.857], [0.039, 1.306, 22.961], [7.713, 8.783, 13.415], [2.068, 0.637, 14.706], [6.261, 5.173, 15.272], [7.041, 2.778, 21.567], [8.78, 7.707, 23.381], [2.5, 1.528, 18.804], [-0.002, 3.552, 17.876], [1.783, 9.145, 21.858], [3.532, 8.028, 21.57], [5.433, 3.21, 15.751], [5.309, 4.016, 19.661], [1.784, 5.265, 23.331], [8.788, 2.458, 23.387], [1.779, 6.364, 19.505], [0.033, 6.559, 22.954], [0.126, 0.965, 17.446], [0.808, 6.763, 12.394], [7.269, 1.369, 19.874], [2.169, 7.581, 15.744], [3.18, 10.404, 13.207], [9.162, 1.397, 19.505], [9.82, 7.876, 14.816], [9.573, 2.459, 16.561], [2.501, 5.37, 15.594], [6.316, 10.359, 13.168], [0.977, 9.295, 15.256], [5.035, 9.614, 15.145], [7.851, 3.531, 14.828], [7.132, 10.41, 18.59], [7.664, 1.9, 16.956], [1.484, 2.469, 12.93], [3.626, 2.496, 17.059], [9.007, 2.796, 13.346]]}, "notes_on_the_results": {"known_limit": "Where our DFT code holds a lanthanide's 4f shell in the core, it uses pslibrary's PAW files with an added f projector. That projector was set by agreement with VASP, so a repeat in VASP isn't wholly independent. "}, "run_times": ["melt and quench of 2 cells with the learned potential PET-MAD, 64 runs (162 atoms): 2,444 to 7,464 s each on 4 vCPUs (AMD EPYC, Intel Xeon).", "r²SCAN relaxation in our DFT code, 128 runs (162 atoms): 111 to 1,557 s each on 16 vCPUs (AMD EPYC, Intel Xeon).", "HSE06 single point in our DFT code, 4 runs (162 atoms): 434 to 1,188 s each on 16 vCPUs (AMD EPYC, Intel Xeon)."]}